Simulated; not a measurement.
{"formula": "Ca2Pd5Ga5", "space_group": "Pmmm", "property": "optical response and colour of a metal", "method": {"name": "r²SCAN", "program": "dft", "known_error": "In our tests on 21 metals, its reflectance near 633 nm missed the measured one by 4 percentage points in the median, but by 19 to 28 in copper, TiN and AuAl₂, and in an earlier test by 38 in VN."}, "notes": ["The spectrum is that of independent particles, without local fields or spin–orbit coupling. The free electrons' damping isn't calculated, but taken as 0.1 eV. The transitions between bands are smeared by 0.1 eV, and their lifetimes, which would smooth peaks and dips, are left out.", "A reflectance is a flat surface's at normal incidence, and the colour is that of its mirror reflection in daylight. They and ε are means over polarisations. The film is free-standing and has that mean ε, and the sunlight is AM1.5G. The sphere is far smaller than the wavelength, and a value for a range is a mean over photon energy.", "The lowest plasmon is taken as the first energy at which ε₁ rises through zero with an ε₂ under 2, or under 5 if that zero is sharp. The strongest peak of energy loss can lie far higher. Over 8 eV ε₁ often grazes zero, so the plasmon can be many eV wide, and another zero could have counted. Its energy hasn't been tested against measurement."], "values": {"unscreened_plasma_energy_of_free_electrons_eV": 4.81, "least_unscreened_plasma_energy_over_polarisations_eV": 4.21, "polarisation_of_plasmon_and_onset": "along a", "lowest_plasmon_eV": 12.56, "interband_onset_eV": null, "reflectance_percent": {"450 nm": 46, "550 nm": 56, "633 nm": 66, "650 nm": 67}, "permittivity_at_633_nm": {"ε1": -9.0, "ε2": 9.9}, "interband_ε2": {"0.5 eV": 110, "0.75 eV": 64, "1 eV": 33, "1.25 eV": 19, "1.5 eV": 12, "2 eV": 9.2, "3 eV": 8.0, "5 eV": 6.4}, "plasmonic_quality_−ε1/ε2_at_633_nm": 0.91, "colour_CIELAB": {"L*": 80, "a*": 5, "b*": 10, "C*": 11}, "sunlight_absorbed_by_an_opaque_piece_percent": 31, "daylight_through_a_10_nm_film_percent": 42, "width_of_hyperbolic_range_eV": 0.0, "absorption_of_a_small_sphere_in_water_um2_per_um3": {"400 to 700 nm": 28, "700 to 1350 nm": 4.5}, "mean_interband_ε2_from_800_to_2500_nm": 42}, "structure": {"cell": {"a": 4.23, "b": 5.34, "c": 9.427}, "sites": [["Ca", "1a", 0, 0, 0], ["Ca", "1g", 0, 0.5, 0.5], ["Pd", "1d", 0.5, 0, 0.5], ["Pd", "2q", 0, 0, 0.3093], ["Pd", "2r", 0, 0.5, 0.1653], ["Ga", "1f", 0.5, 0.5, 0], ["Ga", "4v", 0.5, 0.2523, 0.2613]], "relaxed_in": "r²SCAN", "starting_structure": "a calculated one from the Alexandria database"}, "ground_state": {"method": "r²SCAN", "program": "dft", "energy_above_hull_meV_per_atom": 55, "magnetic_order": "none"}, "notes_on_the_results": {"notes": ["The free electrons' plasma energy is 4.81 eV (5.5 along a, 4.6 along b and 4.2 along c). The plasmon is given for light polarised along a, where the crystal conducts best. With the transitions between bands, the lowest plasmon lies at 12.56 eV, where that polarisation's ε₁ rises through zero and ε₂, with the free electrons' part, is 1.2.", "Up to 8 eV, the mean ε₂ of the transitions between bands has a local peak of 7.0 at 4.4 eV. For light polarised along a, the ε₂ of the transitions between bands is already over 1 at 0.3 eV, the lowest energy that is looked at, so no onset is given. A clear window, in which it stays under 1 just above the plasmon, is looked for only where the plasmon lies under 5 eV.", "At 633 nm, depending on the polarisation, it reflects 70% along a, 60% along b and 67% along c, a contrast of 10 points.", "The absorption of a small sphere of it in water has no strong, clear peak between 0.5 and 5 eV, but rises to 70 μm² per μm³ by 5 eV. The sphere's plasmon needs ε₁ near −3.5 and a small ε₂.", "From 3.40 eV to 4.97 eV, ε₁ is negative for one polarisation and positive for another, and that is the widest of several such stretches. But to count as hyperbolic it has to be larger in size than ε₂ in both, and no such range is 0.05 eV wide. Within that stretch it comes nearest at 3.83 eV, where ε is −1.2 + 5.4i along a, 1.4 + 6.4i along b and 0.28 + 5.6i along c."]}, "run_times": {"this_property": ["r²SCAN single point with independent-particle optics (12 atoms, 280 k-points, 140-point k-mesh for the optics, 187 bands, k·p interpolation between the k-points): 3.5 min on 4 vCPUs (Intel Xeon)."]}}